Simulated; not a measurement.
{"what": "Modifying a surface, as before an etch: added S, on bare Ge(100), with buckled dimers (p(2×2))", "coverage": "16 S atoms in the cell, which is 12.5 per nm², or 2 for each (1×1) cell of the unreconstructed face", "series": "The coverage changes, through 1, 2, 4, 8, 12 and 16 in the cell.", "method": "Plane-wave PAW DFT in our DFT code, with a smooth cutoff centred on 570 eV, a Γ-centred 3×3 mesh, a dipole correction, and Gaussian smearing of 0.02 eV, extrapolated to zero. Slabs and gases were relaxed in r²SCAN+rVV10. RPBE, rev-vdW-DF2 and HSE06 are single points on the r²SCAN+rVV10 structures and lattice, and of those only rev-vdW-DF2 has dispersion. The cell keeps the untreated lattice, so a modified layer can be strained. Energies have no zero-point, thermal or spin–orbit terms, and none is a barrier. Each slab's energy had a search for lower electronic states, spin-polarised ones included (a lighter one in HSE06). Each gas is the lowest of a few shapes, in each functional's own lowest spin, which needn't be the measured ground state.", "starting_surface": "Ge₅₆H₁₆, over 128.0 Å². The slab was cut from the bulk crystal, with 7 atomic layers and an H-capped back. The lowest 2 layers and their H are held. The p(2×2) buckling stands in for the real face's closely related c(4×2).", "search": "Basin hopping with short anneals, on the learned potentials PET-MAD-XS and PET-MAD-S (1.6), which have no spin, tried 21,664 structures, with the added atoms on the surface, in its bonds and beneath it. From the lowest, 200 more were tried on another learned potential. The lowest structures on like materials, at a neighbouring coverage (after a further search) and with other added elements were also tried here, first on a learned potential. The surface's own atoms could move, but none was added or lost. A structure didn't count if a molecule had come off, if two like added atoms had bonded, if one lay among the held atoms, or if it stood over 6 Å above the starting top. As that limit had refused lower structures here, a last search of 5,827 more, and then on the other potential, allowed 9 Å. DFT calculated 25 of them and relaxed 15, with PET-MAD-S choosing the optimiser's steps. The lowest in this cell needn't be the real surface's form, nor one that it can reach.", "known_errors": "This kind's check against measurements passed for structures, and missed for energies and levels. In r²SCAN+rVV10, 25 bond lengths of adatoms on metals, Si and Ge were off by a mean 1.3% (0.03 Å), and the commonest site was right in all 30 layers, though for I on Ni(100) the lowest structure was a rebuilt one, and not the measured overlayer. It overbound H, O, Cl and I on metals by a mean 12% of the bond to the free atom (0.41 eV in 14 cases, against a mark of 8%), and by 28% in the four with a halogen. On those 14, rev-vdW-DF2 erred by 12% and RPBE by 5%. They take the lowest calculated coverage, which can be below the measured one. In r²SCAN+rVV10, eight changes of a work function, ionisation energy or electron affinity were off by a mean 38% (0.51 eV, against a mark of 25%), and 11 of 12 measured signs were right. The largest error was 87% (2.6 eV), for O on diamond, where the search found a rebuilt layer that the real surface needn't have. No binding energy was checked on a semiconductor. Against nine measured enthalpies of reactions among main-group gases, the bare electronic energies were off by a mean 2% (0.16 eV) in r²SCAN+rVV10, 8% in RPBE, 5% in rev-vdW-DF2 and 2% in HSE06. Against four of tungsten's fluorides, which also lack spin–orbit coupling, r²SCAN+rVV10 overbound by a mean 7% (0.9 eV). Removal energies haven't been checked against measurements, and aren't etch rates. They can jump by several eV between coverages, with how well the hole heals. Of about 1,600 whose remaining atoms another calculation also reached, a fifth were over 10% lower with the rest in its lowest known form. RPBE's removal energies can be far below the others'. In one test each on Si, TiN and HfO₂, relaxing the slabs in RPBE at its own volume raised them by 1, 5 and 19% (up to 0.65 eV), which closed under a fifth of that difference. A second search, twice as hard and from another seed, ended over 0.05 eV a cell above or below the first in 3 of 78 plain overlayers, and in 33 of 76 rebuilt layers. Those 33 differed by a median 3% of the mean reaction energy (0.04 eV), and four by over 10%. On the same structures and one k-point, VASP differed from our DFT code by a mean 0.7% in both 173 reaction energies (0.01 eV) and 100 removal energies (0.03 eV). Lower structures can still have been missed. A rebuilt layer's shift of levels depends on the structure that its search ended in, which all the methods share. In 76 such layers a second search moved it by a mean 22% (0.24 eV) in r²SCAN+rVV10, and by up to 2 eV, with a change of sign. It moved 78 plain overlayers' shifts by a mean 4%, and seven of those by 0.05 to 0.5 eV.", "lowest_structure_in_r²SCAN+rVV10": "Back bonds broken in the cell: 15. Added atoms that lie beneath a neighbour: 6. Atoms other than H, N, O, S and halogens that lie over 1.2 Å from the starting places that they best match: 6 Ge (up to 7.8 Å; 6 lifted by over 1.5 Å, and at most 6.1). New bonds among the surface's own atoms: 2 Ge–Ge.", "reaction_energies_eV (negative is downhill)": [{"reaction": "1/2 S₂(g) → S(surface)", "mean_from_the_starting_surface": {"r²SCAN+rVV10": -1.58, "RPBE": -1.22, "rev-vdW-DF2": -1.47, "HSE06": -1.49}, "methods_on_its_sign": "they agree", "mean_from_12_to_16_in_the_cell": {"r²SCAN+rVV10": -1.25, "RPBE": -1.32, "rev-vdW-DF2": -1.21, "HSE06": -1.38}}, {"reaction": "S(g) → S(surface)", "mean_from_the_starting_surface": {"r²SCAN+rVV10": -4.01, "RPBE": -3.56, "rev-vdW-DF2": -3.93, "HSE06": -3.81}, "methods_on_its_sign": "they agree"}, {"reaction": "H₂S(g) → S(surface) + H₂(g)", "mean_from_the_starting_surface": {"r²SCAN+rVV10": -0.77, "RPBE": -0.45, "rev-vdW-DF2": -0.71, "HSE06": -0.54}, "methods_on_its_sign": "they agree"}], "taking_off_an_atom": {"about": "The energy to take one atom of the surface into the gas, alone or with ligands from within 5 Å. PET-MAD-S ranked up to 12 unlike atoms that have enough within that reach, mostly with only their own and the nearest others, and DFT relaxed what the easiest of those left behind. That had no further search, so each value is an upper bound on its reaction's energy in this cell. A lone atom was taken from a modified site. Bonds and moves are net changes, since a like atom can drop into the hole. Only these products were tried.", "from_this_surface": [{"leaves_as": "Ge(g)", "its_unpaired_electrons_in_r²SCAN+rVV10": 2, "energy_eV": {"r²SCAN+rVV10": 4.61, "RPBE": 4.19, "rev-vdW-DF2": 4.46, "HSE06": 4.4}, "methods_on_the_sign": "they agree", "bonds_cut": {"Ge–S": 3}, "net_bonds_gained_by_the_rest": {"S–S": 1}, "atoms_tried": 4, "largest_move_of_the_rest_Å": 1.15}, {"leaves_as": "GeS(g)", "its_unpaired_electrons_in_r²SCAN+rVV10": 0, "energy_eV": {"r²SCAN+rVV10": 2.42, "RPBE": 1.94, "rev-vdW-DF2": 2.18, "HSE06": 2.28}, "methods_on_the_sign": "they agree", "bonds_cut": {"Ge–S": 3}, "net_bonds_gained_by_the_rest": {"Ge–S": 1}, "its_ligands": "It had 1 of its 1 ligand already.", "atoms_tried": 4, "largest_move_of_the_rest_Å": 1.81}], "from_the_starting_surface": [{"leaves_as": "Ge(g)", "its_unpaired_electrons_in_r²SCAN+rVV10": 2, "energy_eV": {"r²SCAN+rVV10": 5.17, "RPBE": 4.04, "rev-vdW-DF2": 4.58, "HSE06": 4.93}, "methods_on_the_sign": "they agree", "bonds_cut": {"Ge–Ge": 3}, "atoms_tried": 4, "largest_move_of_the_rest_Å": 0.74}]}, "the_modified_layer": {"about": "All in r²SCAN+rVV10, as means over each group. For the surface's own atoms, two numbers are the values before and after the modification. Bonds are judged by distance. A back bond joins two of the starting surface's atoms, other than H and terminal groups, and counts as broken once it's 25% longer or another atom has gone into it. ICOHP (more negative for a stronger covalent bond, and not a bond energy) and the bond order ICOBI come from our DFT code's own, still provisional projection, and compare only between bonds of the same elements. Bader's charges are left out where their basins are in doubt. Löwdin's depend on the projection, and show only trends.", "added_atoms": [{"atoms": "10 S, bonded to 2 Ge", "height_over_those_Å": 0.99, "Bader_charge_e": -0.73, "Löwdin_charge_e": -0.22, "S–Ge": {"length_Å": 2.242, "range_Å": [2.15, 2.45], "ICOHP_eV": -5.94, "ICOBI": 0.92}}, {"atoms": "5 S, bonded to 2 Ge, with at least one of those over 0.6 Å above it", "height_over_those_Å": 0.04, "Bader_charge_e": -0.73, "Löwdin_charge_e": -0.23, "S–Ge": {"length_Å": 2.238, "range_Å": [2.16, 2.37], "ICOHP_eV": -5.88, "ICOBI": 0.91}}, {"atoms": "1 S, bonded to 3 Ge, with at least one of those over 0.6 Å above it", "height_over_those_Å": -0.83, "Bader_charge_e": -0.77, "Löwdin_charge_e": -0.18, "S–Ge": {"length_Å": 2.39, "range_Å": [2.3, 2.54], "ICOHP_eV": -4.09, "ICOBI": 0.68}}], "lowest_and_highest_added_atom_over_the_starting_top_Å": [-0.42, 6.19], "mean_distance_to_the_nearest_like_added_atom_Å": {"S": 3.45}, "the_surface's_atoms": [{"atoms": "8 Ge, bonded to 1 S of the added atoms", "rise_Å": -0.18, "Bader_charge_e": [-0.04, 0.37], "change_of_Löwdin_charge_e": 0.19, "back_bonds_an_atom": {"before": 3.9, "kept": 2.5, "broken": 1.4, "new": {"Ge": 0.5}}, "kept_back_bonds": {"to": "Ge", "length_Å": [2.5, 2.462], "ICOHP_eV": [-4.72, -5.09], "ICOBI": [0.836, 0.845]}}, {"atoms": "2 Ge, bonded to 2 S of the added atoms", "rise_Å": 0.14, "Bader_charge_e": [0.02, 0.72], "change_of_Löwdin_charge_e": 0.39, "back_bonds_an_atom": {"before": 3.5, "kept": 2.0, "broken": 1.5}, "kept_back_bonds": {"to": "Ge", "length_Å": [2.509, 2.475], "ICOHP_eV": [-4.69, -4.94], "ICOBI": [0.857, 0.795]}}, {"atoms": "3 lifted Ge, bonded to 3 S of the added atoms", "rise_Å": 3.19, "Bader_charge_e": [0.06, 1.0], "change_of_Löwdin_charge_e": 0.35, "back_bonds_an_atom": {"before": 3.0, "kept": 0.7, "broken": 2.3}, "kept_back_bonds": {"to": "Ge", "length_Å": [2.531, 2.482], "ICOHP_eV": [-4.65, -4.77], "ICOBI": [0.931, 0.754]}}, {"atoms": "3 lifted Ge, bonded to 4 S of the added atoms", "rise_Å": 4.3, "Bader_charge_e": [0.06, 1.43], "change_of_Löwdin_charge_e": 0.58, "back_bonds_an_atom": {"before": 3.0, "kept": 0.0, "broken": 3.0}}], "broken_back_bonds_in_the_cell": 15}, "levels_eV": {"about": "The edges are the highest filled and lowest empty levels on the mesh, from the vacuum over the top face. The whole slab's are often states of its untreated back, so the upper half's take only levels with a third or more of their weight above about the starting slab's middle, and can jump by 1 eV or more as a level crosses that share. They are a thin slab's, which may be surface states, and aren't the bulk's ionisation energy or electron affinity.", "edges": {"r²SCAN+rVV10": {"before": {"whole_slab": [-4.97, -4.65], "upper_half": [-4.97, -4.65]}, "after": {"whole_slab": [-5.89, -4.62], "upper_half": [-5.89, -4.62]}}, "HSE06": {"before": {"whole_slab": [-5.07, -4.41], "upper_half": [-5.07, -4.41]}, "after": {"whole_slab": [-6.13, -4.46], "upper_half": [-6.13, -4.46]}}}, "rise_of_the_vacuum_level_over_the_held_atoms'_potential": {"r²SCAN+rVV10": 0.97, "RPBE": 1.01, "rev-vdW-DF2": 0.97, "HSE06": 1.09}}, "other_structures": {"others_that_r²SCAN+rVV10_relaxed_to_within_0.01_to_0.2_eV_a_cell": 0, "some_with_other_sites_or_bonds (which needn't be the next lowest)": [{"r²SCAN+rVV10_energy_above_this_one_eV_a_cell": 0.43, "added_atoms": "10 S bonded to 2 Ge; 6 S bonded to 2 Ge, with at least one of those over 0.6 Å above it. Broken bonds of the surface's own: 14. New ones: 2."}, {"r²SCAN+rVV10_energy_above_this_one_eV_a_cell": 0.54, "added_atoms": "9 S bonded to 2 Ge; 6 S bonded to 2 Ge, with at least one of those over 0.6 Å above it; 1 S bonded to 3 Ge, with at least one of those over 0.6 Å above it. Broken bonds of the surface's own: 14. New ones: 1."}]}, "structure": {"about": "Relaxed in r²SCAN+rVV10, in Cartesian Å, and without its 48 deepest atoms.", "cell": [[11.313, 0.0, 0.0], [0.0, 11.313, 0.0], [0.0, 0.0, 29.0]], "added": ["S 2.70 0.21 17.86", "S 10.82 9.77 17.01", "S 3.02 3.72 16.69", "S 0.65 1.58 15.53", "S 10.81 6.68 14.86", "S 4.29 0.98 14.68", "S 1.82 9.55 14.60", "S 9.48 9.92 13.75", "S 2.29 3.78 13.15", "S 10.00 4.63 12.05", "S 6.72 1.31 12.03", "S 4.05 10.12 11.89", "S 1.53 7.01 11.88", "S 7.24 8.15 11.87", "S 0.14 0.09 11.27", "S 5.51 5.49 11.25"], "others": ["Ge 1.47 2.33 17.81", "Ge 1.35 10.85 16.34", "Ge 11.02 8.89 14.98", "Ge 2.69 2.52 14.93", "Ge 10.76 6.64 12.63", "Ge 4.55 0.91 12.48", "Ge 9.41 8.61 11.95", "Ge 3.06 2.59 11.42", "Ge 6.83 6.89 10.06", "Ge 10.17 10.00 10.06", "Ge 1.44 1.38 9.97", "Ge 4.27 4.17 9.94", "Ge 10.47 4.83 9.87", "Ge 6.53 0.85 9.86", "Ge 4.71 10.39 9.78", "Ge 0.99 6.59 9.77", "Ge 8.49 11.23 8.70", "Ge 8.53 5.72 8.66", "Ge 0.03 2.87 8.63", "Ge 5.63 8.45 8.59", "Ge 0.04 8.49 8.54", "Ge 5.67 2.75 8.54", "Ge 2.82 5.56 8.53", "Ge 2.87 0.04 8.50"]}, "beyond_DFT": {"method": "The RPA is exact exchange and the random-phase approximation's correlation on PBEsol's orbitals, in our DFT code, as single points without spin on the r²SCAN+rVV10 structures, and rSE adds renormalised single excitations. The slabs have one shifted k-point, or 2×2 where that needed a large correction, and 10 Å or more of vacuum, and the response a cutoff of 200 eV, with our DFT code's own corrections for the mesh and that cutoff. A 2×2 mesh moved three such energies by at most 2%, and six with large corrections by 1 to 22% (about 0.02 eV at most). 400 eV moved three on Si(100) by about 1%. These values haven't been checked against measurements.", "k_mesh": "1×1", "reaction": "H₂S(g) → S(surface) + H₂(g)", "mean_from_the_starting_surface_eV": {"RPA": -0.7, "RPA+rSE": -0.85}}, "run_times": ["r²SCAN+rVV10 relaxation of the starting surface in our DFT code, with other functionals' single points (72 atoms): 644 s on 16 vCPUs (AMD EPYC).", "r²SCAN+rVV10 relaxations of a gas in our DFT code, with other functionals' single points, 6 runs (1 to 3 atoms): 29 to 671 s each on 8 vCPUs (AMD EPYC, Intel Xeon).", "relaxations with the treatment undone, on the learned potential PET-MAD-S (1.6): 34 s on 16 vCPUs (AMD EPYC 9755).", "r²SCAN+rVV10 relaxations of the surfaces that products leave behind, in our DFT code, with other functionals' single points, 2 runs (71 to 87 atoms): 2,861 to 3,718 s each on 16 vCPUs (AMD EPYC, AMD EPYC 9755).", "HSE06 single points in our DFT code, from r²SCAN+rVV10's states (71 atoms): 132 s on one H200.", "basin hopping on the learned potentials PET-MAD-XS and PET-MAD-S (1.6), 4 runs (88 atoms): 1,317 to 5,200 s each on 16 vCPUs (AMD EPYC, Intel Xeon).", "random changes to structures, with no calculation, 2 runs: 5 to 7 s each on 4 vCPUs (AMD EPYC, AMD EPYC 9755).", "relaxations with a learned potential, and not DFT, 5 runs (88 atoms): 1 to 23 s each on one shared H100.", "r²SCAN+rVV10 relaxations of a coverage's candidates in our DFT code, with other functionals' single points, 3 runs (88 atoms): 1,750 to 2,918 s each on 16 vCPUs (AMD EPYC, AMD EPYC 9755).", "HSE06 single points in our DFT code, from r²SCAN+rVV10's states (88 atoms): 145 s on one H100.", "the RPA on PBEsol's orbitals, in our DFT code, 4 runs (2 to 88 atoms): 11 to 74 s each on one H100."]}